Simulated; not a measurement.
{"formula": "CsNaGe2Cl6", "space_group": "C2/c", "property": "electric field gradients and quadrupole couplings", "method": {"name": "r²SCAN+rVV10", "program": "dft", "known_error": "In our tests on 74 crystals, 83 quadrupole couplings of various elements lay typically 10% from the measured ones, and within 25% four times in five, though small ones can be far off."}, "notes": ["The gradients are for atoms at rest. Vzz is the tensor's principal value of largest size. A coupling is the size of eQVzz/h, for the isotope's tabulated quadrupole moment Q (Stone, IAEA, INDC(NDS)-0833, 2021). A site's number counts its element's sites in the structure's order.", "The remaining notes are on the crystal's structure and ground state.", "The gap of a halide in r²SCAN+rVV10 is typically 25 to 35% too narrow, by our tests."], "caution": "The crystal's structure or ground state is in some doubt; see the notes after the results.", "values": {"sites": {"Cs": {"Vzz_1e21_V_per_m2": 7.3, "asymmetry": 0.21, "isotope": "133Cs", "quadrupole_coupling_size_MHz": 0.606, "highest_NQR_line_MHz": 0.129}, "Na": {"Vzz_1e21_V_per_m2": -1.02, "asymmetry": 0.29, "isotope": "23Na", "quadrupole_coupling_size_MHz": 2.56, "highest_NQR_line_MHz": 1.3}, "Ge": {"Vzz_1e21_V_per_m2": -12.5, "asymmetry": 0.31, "isotope": "73Ge", "quadrupole_coupling_size_MHz": 59.1, "highest_NQR_line_MHz": 9.78}, "Cl1": {"Vzz_1e21_V_per_m2": 12.2, "asymmetry": 0.06, "Vzz_axis": "towards a neighbouring Ge", "isotope": "35Cl", "quadrupole_coupling_size_MHz": 24.1, "highest_NQR_line_MHz": 12.1}, "Cl2": {"Vzz_1e21_V_per_m2": 14.3, "asymmetry": 0.13, "Vzz_axis": "towards a neighbouring Ge", "isotope": "35Cl", "quadrupole_coupling_size_MHz": 28.3, "highest_NQR_line_MHz": 14.2}, "Cl3": {"Vzz_1e21_V_per_m2": 14.8, "asymmetry": 0.06, "Vzz_axis": "towards a neighbouring Ge", "isotope": "35Cl", "quadrupole_coupling_size_MHz": 29.3, "highest_NQR_line_MHz": 14.7}}}, "structure": {"cell": {"a": 8.976, "b": 16.246, "c": 10.525, "beta": 128.24}, "sites": [["Cs", "4e", 0, 0.082, 0.25], ["Na", "4e", 0, 0.8005, 0.25], ["Ge", "8f", 0.0539, 0.3795, 0.1207], ["Cl", "8f", 0.1511, 0.2427, 0.1262], ["Cl", "8f", 0.1478, 0.0827, 0.6485], ["Cl", "8f", 0.1147, 0.4256, -0.048]], "relaxed_in": "r²SCAN+rVV10", "starting_structure": "a calculated one from the Alexandria database"}, "ground_state": {"method": "r²SCAN+rVV10", "program": "dft", "energy_above_hull_meV_per_atom": 48, "magnetic_order": "none"}, "notes_on_the_results": {"notes": ["By Löwdin's projections, Cl1's p orbital along the axis of Vzz holds 1.64 electrons, and the two across it 1.91 each on average; Cl2's p orbital along the axis of Vzz holds 1.60 electrons, and the two across it 1.90 each on average; Cl3's p orbital along the axis of Vzz holds 1.59 electrons, and the two across it 1.90 each on average. These counts move charge from anions to cations, so they compare only between sites with like neighbours, and to about 0.03 electron. In our tests such counts followed large changes of a gradient, but not always those of about 10%.", "The remaining notes are on the crystal's structure and ground state.", "The crystal's relaxation moved far from the starting structure."]}, "run_times": {"this_property": ["r²SCAN+rVV10 single point with electric field gradients (20 atoms, 80 k-points): 9 s on 16 vCPUs (AMD EPYC).", "r²SCAN+rVV10 single point (20 atoms, 80 k-points): 12 s on 16 vCPUs (AMD EPYC).", "Together these used 5.6 vCPU-minutes."]}}